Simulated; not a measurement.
{"material": "amorphous SiO₂/largely crystalline HfO₂ with an oxide layer of 75% Sc and 25% Gd", "family": "dipole layers between amorphous silica and largely crystalline hafnia", "design": {"dopant": "Sc", "codopant": "Gd", "share": 25}, "added_cations_1e14_per_cm2": {"Gd": 1.81, "Sc": 5.44}, "method": "Learned potentials made this structure. NEP89 quenched the two films, and PET-MAD relaxed them, and then, with every mass set to 25 u, melted the middle of the stack at 5000 K, held it at 3200 K for 4.5 ps, cooled it to 1400 K in 9 ps and then to 100 K, and relaxed it. r²SCAN in VASP at 420 eV (PAW, Γ point, dipole correction) then relaxed it for up to 12 steps, towards 0.12 eV/Å. Atoms tagged 0 stayed where the potentials put them, and those tagged 2 moved as one body. A threshold shift is the vacuum step of a blank, which is the same stack with a layer of HfO₂, less this stack's. The learned potential is poor for open 4f shells, so it melted Y in place of Gd, and only the DFT relaxation tells the two apart. There Gd is trivalent, with its 4f electrons held in the core, so their levels are left out of the gap. Our DFT code has no PAW file of Eu, Gd or Yb with 4f in the core, so VASP calculated these cells. The undoped ones are our DFT code's.", "check_against_measurements": "This method missed its check: for six elements, differences between mean shifts were 0.32 V off, where 0.25 was allowed and predicting no change gives 0.44. That supports a large change's direction, and not its size. The other quantities are unchecked. Measured with Gd alone, in other stacks: about −0.35 V from a cap of unknown dose, though +0.11 V without the gate's silicon overlayer (Caraveo-Frescas et al., Applied Physics Letters, 2012). Measured with Sc alone, in other stacks: −0.05 V for a whole film of its oxide, with fixed charge taken out (Adachi et al., ECS Transactions 11(4), 157, 2007).", "limits": "There is no silicon channel, gate metal or fixed charge, and the layer was put at the interface by hand. The potentials have no explicit long-range electrostatics. PET-MAD's energies favour large dipoles more than r²SCAN's do, so it probably exaggerates differences between layers. The slab's free faces can set its gap. The melt's height is fixed by an assumed volume for each oxide, which the added thickness mostly repeats.", "note": "This is one small glass. Its step scatters from glass to glass by 0.6 to 1.2 V, depending on the layer, so only the mean of many is a prediction. A state's shares are of its weight inside VASP's PAW spheres, and another division would give other shares.", "zero_of_the_shifts": "The blank only adds HfO₂ to HfO₂, which should shift nothing, yet its vacuum step lies 0.26 ± 0.05 V from that of the stack with no layer, for an unknown cause. So the zero of these shifts is unsure by about that much, and those from the blank were mostly more negative than the measured ones.", "threshold_shift_of_all_cells_V": {"mean": -0.302, "standard_error": 0.073, "cells": 128, "mean_from_the_stack_with_no_layer": -0.037}, "r2SCAN": {"vacuum_step_hafnia_less_silica_eV": -0.432, "slab_gap_eV": 4.099, "highest_filled_state_shares": {"Si": 0.0, "O": 0.9, "Hf": 0.08, "Sc": 0.02, "Gd": 0.0}, "lowest_empty_state_shares": {"Si": 0.02, "O": 0.15, "Hf": 0.36, "Sc": 0.41, "Gd": 0.07}, "threshold_shift_V": -1.095, "largest_force_left_eV_per_angstrom": 0.514, "dopants": {"Gd": {"effective_coordination_number": 5.26, "oxygen_bond_angstrom": 2.302, "share_of_its_oxygens_on_Si": 0.5, "share_of_its_oxygens_on_Hf": 0.58}, "Sc": {"effective_coordination_number": 4.58, "oxygen_bond_angstrom": 2.053, "share_of_its_oxygens_on_Si": 0.31, "share_of_its_oxygens_on_Hf": 0.77}}, "Si_O_Si_bridges": 41, "oxygens_on_one_Si": 14, "O_O_bonds": 0}, "structure_from_the_learned_potentials": {"cell_angstrom": [10.5, 10.5, 29.0], "elements": "Si O O O O O O O O O Si O Si O O Si Si Si O O O O Si O O O O O Si O O Si O O O Si Si O O O O O O O O Si O Si O O Si Si Si O Si Si Si Si O O Si O O Si O O O Si O O Si O O O Hf Hf Hf O O Hf Hf O O O O Hf O O O Hf O O Hf O O O Hf O O Hf Hf Hf O Hf O O O O Hf O Hf O O O Hf Hf O O O O Hf O Hf O Hf O O O O Hf O O O O O O O Hf O O O O Hf Hf Sc O O O Sc O Sc Sc O O Gd O O Gd Sc O O O O Sc", "tags": "10111111100010110000100100100100111111000100100010111111100011001100011121121111111122221112121212122121122122222111212221212212122211211121122211111111111111111111", "positions_angstrom": [[6.788, 4.148, 12.045], [1.604, 3.578, 8.694], [8.921, 1.812, 9.506], [0.084, 3.417, 10.804], [9.356, 6.7, 12.463], [8.951, 9.863, 9.962], [7.191, 0.0, 13.09], [3.431, 9.574, 15.276], [5.701, 9.873, 10.77], [5.848, 6.997, 9.057], [1.526, 3.075, 7.161], [8.261, 9.441, 5.43], [9.187, 2.633, 10.858], [1.726, 1.472, 7.096], [10.215, 9.149, 12.24], [10.397, 9.735, 10.757], [8.939, 3.014, 6.076], [4.393, 4.19, 7.103], [9.164, 0.213, 7.553], [5.529, 4.785, 6.045], [2.574, 9.976, 12.714], [5.599, 0.946, 6.259], [9.341, 0.075, 5.936], [0.993, 0.446, 10.803], [7.541, 5.536, 7.614], [2.897, 3.779, 6.498], [6.896, 5.761, 12.102], [0.413, 10.182, 5.674], [8.28, 0.438, 8.874], [3.299, 4.889, 12.981], [4.138, 5.215, 8.336], [7.196, 8.347, 6.062], [1.185, 5.719, 10.517], [7.342, 8.26, 12.118], [0.767, 8.411, 10.097], [10.322, 4.26, 15.727], [2.1, 8.552, 9.115], [4.08, 6.126, 10.783], [1.435, 9.415, 7.914], [3.192, 10.084, 6.025], [8.231, 4.339, 5.373], [9.17, 1.713, 12.168], [5.116, 2.912, 7.799], [6.744, 0.899, 8.588], [8.219, 6.82, 9.965], [7.1, 5.345, 6.055], [7.702, 2.66, 7.1], [7.386, 6.855, 8.558], [3.208, 9.077, 10.188], [7.171, 6.848, 5.374], [1.37, 4.163, 10.174], [4.289, 6.509, 9.216], [2.362, 0.784, 11.704], [7.93, 3.672, 11.023], [4.349, 10.203, 9.905], [8.005, 6.827, 11.601], [6.226, 9.475, 12.276], [1.708, 10.411, 6.657], [7.702, 8.119, 7.592], [9.097, 1.572, 5.284], [3.883, 4.642, 11.492], [2.76, 7.506, 13.679], [4.488, 10.1, 8.254], [6.295, 1.896, 7.397], [2.996, 7.323, 8.567], [2.316, 2.058, 12.633], [5.653, 8.899, 6.08], [4.717, 10.113, 6.645], [10.487, 3.394, 6.587], [2.836, 3.737, 10.721], [3.414, 9.025, 13.734], [4.963, 8.949, 13.161], [4.624, 5.946, 23.715], [8.958, 3.792, 19.344], [3.964, 9.79, 17.272], [6.063, 9.449, 22.189], [8.378, 1.811, 13.979], [0.592, 8.578, 15.241], [0.674, 6.036, 20.117], [6.102, 0.734, 19.297], [1.234, 6.823, 15.863], [9.781, 5.833, 15.997], [2.093, 0.115, 17.503], [4.294, 3.702, 15.139], [2.182, 5.948, 23.664], [0.813, 2.448, 22.183], [9.875, 9.448, 23.715], [4.948, 0.699, 21.897], [6.966, 3.429, 13.515], [3.998, 4.077, 19.929], [6.25, 9.42, 20.094], [10.197, 7.698, 21.901], [0.808, 0.079, 15.874], [4.949, 7.697, 21.902], [7.8, 1.275, 18.414], [10.198, 4.199, 21.899], [7.19, 7.744, 19.419], [2.182, 2.448, 23.657], [5.907, 10.401, 17.338], [8.729, 4.196, 23.292], [6.066, 2.448, 22.194], [7.095, 4.382, 19.08], [9.875, 5.947, 23.715], [1.936, 7.523, 19.54], [9.422, 3.314, 14.81], [4.948, 4.197, 21.901], [2.224, 0.696, 21.702], [1.232, 4.755, 14.987], [0.814, 5.949, 22.189], [2.183, 9.452, 23.662], [3.476, 4.196, 23.29], [7.434, 2.451, 23.671], [7.476, 4.193, 21.708], [3.428, 8.186, 18.24], [6.243, 3.634, 15.519], [7.964, 10.346, 16.769], [7.476, 0.703, 21.708], [0.532, 1.928, 19.87], [7.475, 7.698, 21.707], [4.624, 9.447, 23.713], [3.476, 0.696, 23.287], [5.905, 2.708, 20.018], [6.063, 5.947, 22.191], [7.104, 1.743, 15.591], [3.478, 7.696, 23.291], [7.433, 9.451, 23.662], [9.905, 0.53, 17.199], [2.226, 4.199, 21.703], [8.356, 6.206, 18.649], [8.728, 7.697, 23.291], [9.877, 2.446, 23.712], [10.197, 0.697, 21.897], [6.178, 5.921, 20.093], [4.111, 0.332, 19.052], [4.624, 2.445, 23.716], [2.954, 2.616, 19.445], [6.085, 5.713, 15.11], [2.123, 0.771, 19.522], [7.434, 5.949, 23.664], [8.194, 8.86, 18.098], [3.292, 5.928, 19.536], [2.226, 7.697, 21.707], [0.813, 9.448, 22.187], [8.729, 0.697, 23.292], [8.758, 9.11, 13.701], [1.52, 1.726, 15.216], [7.325, 4.354, 17.047], [6.029, 7.342, 17.784], [9.688, 2.161, 18.478], [5.294, 3.842, 11.528], [4.356, 6.312, 17.852], [10.14, 5.322, 18.605], [7.847, 8.665, 15.406], [3.223, 6.387, 16.15], [0.958, 7.125, 12.04], [5.013, 4.41, 18.221], [3.612, 0.962, 10.612], [7.663, 6.707, 16.408], [4.184, 5.821, 14.523], [0.055, 3.706, 17.244], [1.279, 9.396, 20.016], [9.375, 0.237, 14.761], [0.955, 6.936, 17.786], [2.488, 3.117, 14.251]]}, "structure_after_r2SCAN": {"cell_angstrom": [10.5, 10.5, 29.0], "elements": "Si O O O O O O O O O Si O Si O O Si Si Si O O O O Si O O O O O Si O O Si O O O Si Si O O O O O O O O Si O Si O O Si Si Si O Si Si Si Si O O Si O O Si O O O Si O O Si O O O Hf Hf Hf O O Hf Hf O O O O Hf O O O Hf O O Hf O O O Hf O O Hf Hf Hf O Hf O O O O Hf O Hf O O O Hf Hf O O O O Hf O Hf O Hf O O O O Hf O O O O O O O Hf O O O O Hf Hf Sc O O O Sc O Sc Sc O O Gd O O Gd Sc O O O O Sc", "tags": "10111111100010110000100100100100111111000100100010111111100011001100011121121111111122221112121212122121122122222111212221212212122211211121122211111111111111111111", "positions_angstrom": [[6.622, 4.095, 11.929], [1.604, 3.578, 8.694], [8.96, 1.813, 9.435], [-0.112, 3.579, 10.725], [9.277, 6.724, 12.505], [8.886, 9.844, 9.942], [7.073, -0.003, 12.961], [3.172, 9.519, 15.23], [5.626, 9.816, 10.734], [5.848, 6.997, 9.057], [1.526, 3.075, 7.161], [8.261, 9.441, 5.43], [9.057, 2.684, 10.776], [1.726, 1.472, 7.096], [10.16, 9.118, 12.155], [10.348, 9.714, 10.691], [8.939, 3.014, 6.076], [4.393, 4.19, 7.103], [9.164, 0.213, 7.553], [5.529, 4.785, 6.045], [2.47, 9.964, 12.64], [5.599, 0.946, 6.259], [9.341, 0.075, 5.936], [0.924, 0.437, 10.705], [7.541, 5.536, 7.614], [2.897, 3.779, 6.498], [6.87, 5.684, 12.038], [0.413, 10.182, 5.674], [8.28, 0.438, 8.874], [3.008, 4.945, 12.916], [4.138, 5.215, 8.336], [7.196, 8.347, 6.062], [1.104, 5.8, 10.348], [7.222, 8.193, 12.112], [0.71, 8.397, 10.031], [9.885, 4.161, 15.629], [2.067, 8.519, 9.093], [3.968, 6.159, 10.757], [1.435, 9.415, 7.914], [3.192, 10.084, 6.025], [8.231, 4.339, 5.373], [9.039, 1.788, 12.087], [5.116, 2.912, 7.799], [6.744, 0.899, 8.588], [8.218, 6.809, 9.963], [7.1, 5.345, 6.055], [7.702, 2.66, 7.1], [7.386, 6.855, 8.558], [3.149, 9.066, 10.175], [7.171, 6.848, 5.374], [1.235, 4.223, 10.117], [4.278, 6.521, 9.2], [2.26, 0.771, 11.642], [7.681, 3.582, 10.832], [4.287, 10.194, 9.892], [7.945, 6.795, 11.595], [6.125, 9.423, 12.241], [1.708, 10.411, 6.657], [7.702, 8.119, 7.592], [9.097, 1.572, 5.284], [3.691, 4.686, 11.469], [2.697, 7.509, 13.561], [4.488, 10.1, 8.254], [6.295, 1.896, 7.397], [3.016, 7.346, 8.512], [2.11, 2.028, 12.585], [5.653, 8.899, 6.08], [4.717, 10.113, 6.645], [10.487, 3.394, 6.587], [2.648, 3.75, 10.745], [3.297, 9.03, 13.681], [4.86, 8.996, 13.167], [3.916, 5.839, 23.538], [8.33, 3.708, 19.185], [3.46, 9.663, 17.261], [5.355, 9.342, 22.011], [8.11, 1.653, 13.814], [0.216, 8.462, 15.048], [-0.014, 5.974, 19.966], [5.538, 0.642, 19.226], [0.722, 6.698, 15.807], [9.278, 5.711, 15.906], [1.558, -0.089, 17.408], [3.97, 3.598, 15.039], [1.474, 5.841, 23.486], [0.104, 2.342, 22.006], [9.167, 9.341, 23.537], [4.24, 0.592, 21.72], [6.736, 3.304, 13.354], [3.286, 3.939, 19.757], [5.57, 9.292, 19.944], [9.489, 7.592, 21.723], [0.372, 0.058, 15.738], [4.241, 7.59, 21.724], [7.269, 1.134, 18.376], [9.49, 4.092, 21.722], [6.557, 7.657, 19.298], [1.474, 2.342, 23.479], [5.372, 10.36, 17.271], [8.021, 4.09, 23.115], [5.358, 2.341, 22.016], [6.45, 4.29, 18.99], [9.167, 5.841, 23.537], [1.292, 7.444, 19.42], [9.035, 3.192, 14.714], [4.24, 4.09, 21.723], [1.516, 0.589, 21.524], [0.801, 4.687, 14.922], [0.106, 5.842, 22.011], [1.474, 9.345, 23.484], [2.768, 4.089, 23.112], [6.725, 2.344, 23.493], [6.768, 4.087, 21.53], [2.861, 8.092, 18.263], [5.92, 3.498, 15.309], [7.406, 10.271, 16.74], [6.768, 0.596, 21.531], [-0.072, 1.825, 19.749], [6.767, 7.591, 21.53], [3.915, 9.34, 23.535], [2.768, 0.589, 23.109], [5.254, 2.595, 19.874], [5.355, 5.84, 22.013], [6.784, 1.585, 15.427], [2.769, 7.59, 23.113], [6.725, 9.344, 23.484], [9.359, 0.48, 16.97], [1.518, 4.093, 21.525], [7.685, 6.109, 18.519], [8.02, 7.59, 23.114], [9.169, 2.34, 23.535], [9.489, 0.59, 21.719], [5.495, 5.88, 19.914], [3.532, 0.266, 18.97], [3.916, 2.338, 23.538], [2.276, 2.521, 19.121], [5.742, 5.595, 14.908], [1.517, 0.665, 19.382], [6.725, 5.842, 23.486], [7.617, 8.761, 18.026], [2.565, 5.764, 19.402], [1.518, 7.591, 21.529], [0.105, 9.341, 22.01], [8.021, 0.591, 23.114], [8.773, 8.924, 13.694], [1.216, 1.688, 15.235], [6.746, 4.164, 16.969], [5.426, 7.353, 17.6], [9.111, 2.088, 18.328], [5.095, 3.894, 11.478], [3.797, 6.24, 17.845], [9.494, 5.23, 18.452], [7.582, 8.696, 15.319], [2.691, 6.316, 16.102], [0.933, 7.12, 12.008], [4.415, 4.335, 18.146], [3.548, 0.957, 10.596], [7.146, 6.706, 16.292], [3.8, 5.79, 14.519], [-0.415, 3.631, 17.16], [0.606, 9.307, 19.864], [9.322, 0.186, 14.412], [0.342, 6.924, 17.663], [2.137, 3.069, 14.223]]}, "run_times": ["melt and quench of 2 cells with the learned potential PET-MAD, 64 runs (164 atoms): 2,049 to 6,253 s each on 4 vCPUs (AMD EPYC, Intel Xeon).", "r²SCAN relaxation in VASP, 128 runs (164 atoms): 1,185 to 4,456 s each on 16 vCPUs (AMD EPYC, Intel Xeon).", "HSE06 single point in VASP, 4 runs (164 atoms): 1,251 to 1,996 s each on 16 vCPUs (AMD EPYC, Intel Xeon)."]}